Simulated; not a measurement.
{"formula": "Y2Fe2O7", "space_group": "Fd-3m", "property": "magnetic moments under pressure", "method": {"name": "r²SCAN+U (U = 2.5 eV on Fe), from cells of slightly less and more volume with the shape and atoms relaxed, at 0 K", "program": "dft", "known_error": "In our tests of r²SCAN on three strongly magnetic metals, the net moment's fall with pressure was within 12% of the measured one in two of them, but three times too small in YFe₂, and in 29 crystals whose d ln m/d ln V was 1 or more, another meta-GGA found no magnetic order in half, and typically differed by a factor of two in the rest."}, "notes": ["The remaining notes are on the crystal's structure and ground state.", "r²SCAN+U can choose the wrong magnetic order, or give one to a crystal that really has none."], "caution": "The crystal's structure or ground state is in some doubt; see the notes after the results.", "structure": {"origin_choice": 2, "cell": {"a": 10.019}, "sites": [["Y", "16c", 0, 0, 0], ["Fe", "16d", 0.5, 0.5, 0.5], ["O", "8a", 0.125, 0.125, 0.125], ["O", "48f", 0.4192, 0.125, 0.125]], "relaxed_in": "r²SCAN+U (U = 2.5 eV on Fe)", "starting_structure": "a calculated one from the Materials Project"}, "values": {"log_moment_slope_with_log_volume": 0.29, "hydrostatic_bulk_modulus_GPa": 188}, "ground_state": {"method": "r²SCAN+U", "program": "dft", "energy_above_hull_meV_per_atom": 33, "magnetic_order": "ferromagnetic"}, "notes_on_the_results": {"notes": ["With 2% less and more volume (steps of 0.02 in ln V), and the shape and atoms relaxed, in the same magnetic order, the pressure changes by +3.92 and −3.59 GPa, which is a bulk modulus of 188 GPa.", "The integral of the spin density's size, which is 0.79 μB per atom, changes by −0.57% when squeezed and by +0.58% when stretched, so d ln m/d ln V is 0.29. The net moment doesn't change.", "The remaining notes are on the crystal's structure and ground state.", "The Fe ions lie on a symmetry axis and, by a rough count from the net moment, may have their d level partly filled, and no run started from a Jahn–Teller distortion that alternates from ion to ion. So r²SCAN+U could have missed a gap that needs such a distortion, or an order of the orbitals or charges.", "The crystal comes out as a metal with its U, which suits insulators: a U favours moments, and an order of charges or orbitals that would open a gap can be missed."]}, "run_times": {"this_property": ["r²SCAN+U relaxation in a fixed cell, 3 runs (22 atoms, 7×7×7 k-mesh, spin-polarised): from 13 s (1 step) to 19 s (3 steps) on 16 vCPUs (AMD EPYC), summing to 48 s."]}}